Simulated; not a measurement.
{"series": "A film of tetragonal (P4mm) PbZr₀.₅Ti₀.₅O₃ (001), 17 cation planes thick, at the polar bulk's lattice, between Co-ended CoAl(001) electrodes", "what_changes": "the film's endings", "about": "These values are gathered from the members' own records, and the series may have further members that aren't given here. A pair of members is compared in the methods that have both. The methods disagree on it if two put it in opposite orders, each by more than any stated margin, and it's otherwise too close to tell if one is within that margin. Signs are counted likewise. A percentage is null where the mean size is within the margin. Agreement between methods doesn't show that they're right.", "quantities": [{"quantity": "the electron barrier at the top electrode, with the polarisation pointing towards it, with HSE06's band edges, in eV", "methods_and_checks": ["Each is a shorted, periodic stack at 0 K, relaxed in r²SCAN+rVV10 in VASP from one domain, with interfaces that the learned potential PET-MAD proposed. The other methods are single points on that structure. The electrodes are strained onto the film, by amounts and in cells that can differ between members. An alloy is one ordered arrangement. A stack with an electrode of pure Fe, Co or Ni has collinear spin, and any other has no spin, even if it's magnetic. A barrier is the distance from the Fermi level to the film's band edge, extrapolated to its outermost cations along the straight line of the electrostatic potential at its middle's atoms, whose slope is the field. In a polar (001) fluorite that line is fitted with a tail from each face, which falls to 31% a plane, so its field is the one that the middle would have without the faces' distortions. The values with HSE06's edges are r²SCAN+rVV10's, moved by HSE06's shift of the edge in the film's bulk, so for one bulk their changes are r²SCAN+rVV10's own. These ideal interfaces miss our marks against measured ones, which are rough, oxidised and full of defects. Our 52 barriers with HSE06's edges are a mean of 0.6 eV (28%) off, counting three that we couldn't calculate as wholly wrong, and their changes between electrodes 0.47 eV (94%), with 71% of signs right. In GaN the Fermi level always came out too near the valence band, by up to 1.2 eV. In our own tests, HSE06 in the whole stack differed from its edges alone by a mean of 0.15 eV, and by up to 0.7 (25%). An electrode twice as thick moved two stacks' barriers by up to 0.07 eV (3%), and Quantum ESPRESSO matched VASP's PBEsol barriers to a mean of 0.01 eV (under 1%). Faces of nearly the same energy can have very different barriers, and the search can miss a lower one. Between HfO₂, Hf₀.₅Zr₀.₅O₂ and ZrO₂ on one electrode, beyond the usual shift between those films, 30% of the barriers differed by over 0.25 eV (14% of their mean), and the worst by 2.5 eV, which can reverse the change on switching. So such a difference may come from the face that was found, and not from the film or electrode."], "members": [{"member": "ending in (Zr,Ti)O₂", "note": "It has doubts on spin and carriers that may spill into the film in r²SCAN+rVV10.", "HSE06's edges on r²SCAN+rVV10's line-up": 0.43}, {"member": "ending in PbO", "note": "Symmetry holds its faces, which may be at a saddle point. It has doubts on spin and a band edge that may pin a lower method.", "HSE06's edges on r²SCAN+rVV10's line-up": 0.8}]}, {"quantity": "the electron barrier at the top electrode, with the polarisation pointing towards it, in eV", "methods_and_checks": ["Each is a shorted, periodic stack at 0 K, relaxed in r²SCAN+rVV10 in VASP from one domain, with interfaces that the learned potential PET-MAD proposed. The other methods are single points on that structure. The electrodes are strained onto the film, by amounts and in cells that can differ between members. An alloy is one ordered arrangement. A stack with an electrode of pure Fe, Co or Ni has collinear spin, and any other has no spin, even if it's magnetic. A barrier is the distance from the Fermi level to the film's band edge, extrapolated to its outermost cations along the straight line of the electrostatic potential at its middle's atoms, whose slope is the field. In a polar (001) fluorite that line is fitted with a tail from each face, which falls to 31% a plane, so its field is the one that the middle would have without the faces' distortions. These ideal interfaces miss our marks against measured ones, which are rough, oxidised and full of defects. Our 52 barriers with HSE06's edges are a mean of 0.6 eV (28%) off, counting three that we couldn't calculate as wholly wrong, and their changes between electrodes 0.47 eV (94%), with 71% of signs right. In GaN the Fermi level always came out too near the valence band, by up to 1.2 eV. In our own tests, HSE06 in the whole stack differed from its edges alone by a mean of 0.15 eV, and by up to 0.7 (25%). An electrode twice as thick moved two stacks' barriers by up to 0.07 eV (3%), and Quantum ESPRESSO matched VASP's PBEsol barriers to a mean of 0.01 eV (under 1%). Faces of nearly the same energy can have very different barriers, and the search can miss a lower one. Between HfO₂, Hf₀.₅Zr₀.₅O₂ and ZrO₂ on one electrode, beyond the usual shift between those films, 30% of the barriers differed by over 0.25 eV (14% of their mean), and the worst by 2.5 eV, which can reverse the change on switching. So such a difference may come from the face that was found, and not from the film or electrode."], "members": [{"member": "ending in (Zr,Ti)O₂", "note": "It has doubts on spin and carriers that may spill into the film in r²SCAN+rVV10.", "r²SCAN+rVV10": 0.13, "PBEsol": 0.01, "LDA": -0.02, "RPBE": 0.02}, {"member": "ending in PbO", "note": "Symmetry holds its faces, which may be at a saddle point. It has doubts on spin and a band edge that may pin a lower method.", "r²SCAN+rVV10": 0.5, "PBEsol": 0.32, "LDA": 0.26, "RPBE": 0.33}], "agreement": {"margin": 0.05, "all methods": {"on_each_member's_sign": {"agree": 1, "disagree": 0, "too_close_to_tell": 1}, "on_each_pair's_order": {"agree": 1, "disagree": 0}}, "PBEsol against r²SCAN+rVV10": {"on_each_member's_sign": {"agree": 1, "disagree": 0, "too_close_to_tell": 1}, "on_each_pair's_order": {"agree": 1, "disagree": 0}, "mean_difference": -0.15, "mean_absolute_difference_as_percent_of_the_mean_size": 47.6, "mean_absolute_difference_in_changes_between_members_as_percent_of_their_mean_size": 16.2}, "LDA against r²SCAN+rVV10": {"on_each_member's_sign": {"agree": 1, "disagree": 0, "too_close_to_tell": 1}, "on_each_pair's_order": {"agree": 1, "disagree": 0}, "mean_difference": -0.195, "mean_absolute_difference_as_percent_of_the_mean_size": 61.9, "mean_absolute_difference_in_changes_between_members_as_percent_of_their_mean_size": 24.3}, "RPBE against r²SCAN+rVV10": {"on_each_member's_sign": {"agree": 1, "disagree": 0, "too_close_to_tell": 1}, "on_each_pair's_order": {"agree": 1, "disagree": 0}, "mean_difference": -0.14, "mean_absolute_difference_as_percent_of_the_mean_size": 44.4, "mean_absolute_difference_in_changes_between_members_as_percent_of_their_mean_size": 16.2}}}, {"quantity": "the electron barrier at the top electrode, with the polarisation pointing away from it, with HSE06's band edges, in eV", "methods_and_checks": ["Each is a shorted, periodic stack at 0 K, relaxed in r²SCAN+rVV10 in VASP from one domain, with interfaces that the learned potential PET-MAD proposed. The other methods are single points on that structure. The electrodes are strained onto the film, by amounts and in cells that can differ between members. An alloy is one ordered arrangement. A stack with an electrode of pure Fe, Co or Ni has collinear spin, and any other has no spin, even if it's magnetic. A barrier is the distance from the Fermi level to the film's band edge, extrapolated to its outermost cations along the straight line of the electrostatic potential at its middle's atoms, whose slope is the field. In a polar (001) fluorite that line is fitted with a tail from each face, which falls to 31% a plane, so its field is the one that the middle would have without the faces' distortions. The values with HSE06's edges are r²SCAN+rVV10's, moved by HSE06's shift of the edge in the film's bulk, so for one bulk their changes are r²SCAN+rVV10's own. These ideal interfaces miss our marks against measured ones, which are rough, oxidised and full of defects. Our 52 barriers with HSE06's edges are a mean of 0.6 eV (28%) off, counting three that we couldn't calculate as wholly wrong, and their changes between electrodes 0.47 eV (94%), with 71% of signs right. In GaN the Fermi level always came out too near the valence band, by up to 1.2 eV. In our own tests, HSE06 in the whole stack differed from its edges alone by a mean of 0.15 eV, and by up to 0.7 (25%). An electrode twice as thick moved two stacks' barriers by up to 0.07 eV (3%), and Quantum ESPRESSO matched VASP's PBEsol barriers to a mean of 0.01 eV (under 1%). Faces of nearly the same energy can have very different barriers, and the search can miss a lower one. Between HfO₂, Hf₀.₅Zr₀.₅O₂ and ZrO₂ on one electrode, beyond the usual shift between those films, 30% of the barriers differed by over 0.25 eV (14% of their mean), and the worst by 2.5 eV, which can reverse the change on switching. So such a difference may come from the face that was found, and not from the film or electrode."], "members": [{"member": "ending in (Zr,Ti)O₂", "note": "It has doubts on spin and carriers that may spill into the film in r²SCAN+rVV10.", "HSE06's edges on r²SCAN+rVV10's line-up": 1.75}, {"member": "ending in PbO", "note": "Symmetry holds its faces, which may be at a saddle point. It has doubts on spin and a band edge that may pin a lower method.", "HSE06's edges on r²SCAN+rVV10's line-up": 1.52}]}, {"quantity": "the electron barrier at the top electrode, with the polarisation pointing away from it, in eV", "methods_and_checks": ["Each is a shorted, periodic stack at 0 K, relaxed in r²SCAN+rVV10 in VASP from one domain, with interfaces that the learned potential PET-MAD proposed. The other methods are single points on that structure. The electrodes are strained onto the film, by amounts and in cells that can differ between members. An alloy is one ordered arrangement. A stack with an electrode of pure Fe, Co or Ni has collinear spin, and any other has no spin, even if it's magnetic. A barrier is the distance from the Fermi level to the film's band edge, extrapolated to its outermost cations along the straight line of the electrostatic potential at its middle's atoms, whose slope is the field. In a polar (001) fluorite that line is fitted with a tail from each face, which falls to 31% a plane, so its field is the one that the middle would have without the faces' distortions. These ideal interfaces miss our marks against measured ones, which are rough, oxidised and full of defects. Our 52 barriers with HSE06's edges are a mean of 0.6 eV (28%) off, counting three that we couldn't calculate as wholly wrong, and their changes between electrodes 0.47 eV (94%), with 71% of signs right. In GaN the Fermi level always came out too near the valence band, by up to 1.2 eV. In our own tests, HSE06 in the whole stack differed from its edges alone by a mean of 0.15 eV, and by up to 0.7 (25%). An electrode twice as thick moved two stacks' barriers by up to 0.07 eV (3%), and Quantum ESPRESSO matched VASP's PBEsol barriers to a mean of 0.01 eV (under 1%). Faces of nearly the same energy can have very different barriers, and the search can miss a lower one. Between HfO₂, Hf₀.₅Zr₀.₅O₂ and ZrO₂ on one electrode, beyond the usual shift between those films, 30% of the barriers differed by over 0.25 eV (14% of their mean), and the worst by 2.5 eV, which can reverse the change on switching. So such a difference may come from the face that was found, and not from the film or electrode."], "members": [{"member": "ending in (Zr,Ti)O₂", "note": "It has doubts on spin and carriers that may spill into the film in r²SCAN+rVV10.", "r²SCAN+rVV10": 1.44, "PBEsol": 1.15, "LDA": 1.1, "RPBE": 1.2}, {"member": "ending in PbO", "note": "Symmetry holds its faces, which may be at a saddle point. It has doubts on spin and a band edge that may pin a lower method.", "r²SCAN+rVV10": 1.21, "PBEsol": 1.06, "LDA": 1.03, "RPBE": 1.09}], "agreement": {"margin": 0.05, "all methods": {"on_each_member's_sign": {"agree": 2, "disagree": 0}, "on_each_pair's_order": {"agree": 1, "disagree": 0}}, "PBEsol against r²SCAN+rVV10": {"on_each_member's_sign": {"agree": 2, "disagree": 0}, "on_each_pair's_order": {"agree": 1, "disagree": 0}, "mean_difference": -0.22, "mean_absolute_difference_as_percent_of_the_mean_size": 16.6, "mean_absolute_difference_in_changes_between_members_as_percent_of_their_mean_size": 60.9}, "LDA against r²SCAN+rVV10": {"on_each_member's_sign": {"agree": 2, "disagree": 0}, "on_each_pair's_order": {"agree": 1, "disagree": 0}, "mean_difference": -0.26, "mean_absolute_difference_as_percent_of_the_mean_size": 19.6, "mean_absolute_difference_in_changes_between_members_as_percent_of_their_mean_size": 69.6}, "RPBE against r²SCAN+rVV10": {"on_each_member's_sign": {"agree": 2, "disagree": 0}, "on_each_pair's_order": {"agree": 1, "disagree": 0}, "mean_difference": -0.18, "mean_absolute_difference_as_percent_of_the_mean_size": 13.6, "mean_absolute_difference_in_changes_between_members_as_percent_of_their_mean_size": 52.2}}}, {"quantity": "the upward polarisation in the film's middle, as a share of the bulk's at the same strain, after relaxing from the upward state", "methods_and_checks": ["Each is a shorted, periodic stack at 0 K, relaxed in r²SCAN+rVV10 in VASP from one domain, with interfaces that the learned potential PET-MAD proposed. The other methods are single points on that structure. The electrodes are strained onto the film, by amounts and in cells that can differ between members. An alloy is one ordered arrangement. A stack with an electrode of pure Fe, Co or Ni has collinear spin, and any other has no spin, even if it's magnetic. The barriers' changes on switching also miss our mark. Eight are a mean of 0.7 eV (130%) from measured ones, which is worse than guessing no change. SrRuO₃'s screening length on BaTiO₃ is 2.1 and 3.4 times two measured ones. An electrode twice as thick moved two stacks' changes by 0.05 eV (14 and 10%). Faces of nearly the same energy can have very different barriers, and the search can miss a lower one. Between HfO₂, Hf₀.₅Zr₀.₅O₂ and ZrO₂ on one electrode, beyond the usual shift between those films, 30% of the barriers differed by over 0.25 eV (14% of their mean), and the worst by 2.5 eV, which can reverse the change on switching. So such a difference may come from the face that was found, and not from the film or electrode."], "members": [{"member": "ending in (Zr,Ti)O₂", "note": "It has doubts on spin and carriers that may spill into the film in r²SCAN+rVV10.", "r²SCAN+rVV10": 0.9}, {"member": "ending in PbO", "note": "Symmetry holds its faces, which may be at a saddle point. It has doubts on spin and a band edge that may pin a lower method.", "r²SCAN+rVV10": 0.95}]}, {"quantity": "the top electrode's electron barrier with the polarisation pointing away from it, less that with it pointing towards it, in eV", "methods_and_checks": ["Each is a shorted, periodic stack at 0 K, relaxed in r²SCAN+rVV10 in VASP from one domain, with interfaces that the learned potential PET-MAD proposed. The other methods are single points on that structure. The electrodes are strained onto the film, by amounts and in cells that can differ between members. An alloy is one ordered arrangement. A stack with an electrode of pure Fe, Co or Ni has collinear spin, and any other has no spin, even if it's magnetic. A barrier is the distance from the Fermi level to the film's band edge, extrapolated to its outermost cations along the straight line of the electrostatic potential at its middle's atoms, whose slope is the field. In a polar (001) fluorite that line is fitted with a tail from each face, which falls to 31% a plane, so its field is the one that the middle would have without the faces' distortions. A cubic electrode on a perovskite starts from one registry in both polarities, and otherwise each polarity has its own lowest interfaces. A change in their bonding can outweigh the imperfect screening, and reverse the sign. The barriers' changes on switching also miss our mark. Eight are a mean of 0.7 eV (130%) from measured ones, which is worse than guessing no change. SrRuO₃'s screening length on BaTiO₃ is 2.1 and 3.4 times two measured ones. An electrode twice as thick moved two stacks' changes by 0.05 eV (14 and 10%). Faces of nearly the same energy can have very different barriers, and the search can miss a lower one. Between HfO₂, Hf₀.₅Zr₀.₅O₂ and ZrO₂ on one electrode, beyond the usual shift between those films, 30% of the barriers differed by over 0.25 eV (14% of their mean), and the worst by 2.5 eV, which can reverse the change on switching. So such a difference may come from the face that was found, and not from the film or electrode."], "members": [{"member": "ending in (Zr,Ti)O₂", "note": "It has doubts on spin and carriers that may spill into the film in r²SCAN+rVV10.", "r²SCAN+rVV10": 1.32, "PBEsol": 1.13, "LDA": 1.13, "RPBE": 1.18}, {"member": "ending in PbO", "note": "Symmetry holds its faces, which may be at a saddle point. It has doubts on spin and a band edge that may pin a lower method."}]}, {"quantity": "the top electrode's effective screening length, in Å", "methods_and_checks": ["Each is a shorted, periodic stack at 0 K, relaxed in r²SCAN+rVV10 in VASP from one domain, with interfaces that the learned potential PET-MAD proposed. The other methods are single points on that structure. The electrodes are strained onto the film, by amounts and in cells that can differ between members. An alloy is one ordered arrangement. A stack with an electrode of pure Fe, Co or Ni has collinear spin, and any other has no spin, even if it's magnetic. A barrier is the distance from the Fermi level to the film's band edge, extrapolated to its outermost cations along the straight line of the electrostatic potential at its middle's atoms, whose slope is the field. In a polar (001) fluorite that line is fitted with a tail from each face, which falls to 31% a plane, so its field is the one that the middle would have without the faces' distortions. The effective screening length is ε₀ times the barrier's change on switching, over the displacement field's. A cubic electrode on a perovskite starts from one registry in both polarities, and otherwise each polarity has its own lowest interfaces. A change in their bonding can outweigh the imperfect screening, and reverse the sign. The barriers' changes on switching also miss our mark. Eight are a mean of 0.7 eV (130%) from measured ones, which is worse than guessing no change. SrRuO₃'s screening length on BaTiO₃ is 2.1 and 3.4 times two measured ones. An electrode twice as thick moved two stacks' changes by 0.05 eV (14 and 10%). Faces of nearly the same energy can have very different barriers, and the search can miss a lower one. Between HfO₂, Hf₀.₅Zr₀.₅O₂ and ZrO₂ on one electrode, beyond the usual shift between those films, 30% of the barriers differed by over 0.25 eV (14% of their mean), and the worst by 2.5 eV, which can reverse the change on switching. So such a difference may come from the face that was found, and not from the film or electrode."], "members": [{"member": "ending in (Zr,Ti)O₂", "note": "It has doubts on spin and carriers that may spill into the film in r²SCAN+rVV10.", "r²SCAN+rVV10": 0.079}, {"member": "ending in PbO", "note": "Symmetry holds its faces, which may be at a saddle point. It has doubts on spin and a band edge that may pin a lower method."}]}, {"quantity": "the field along the polarisation, in MV/cm", "methods_and_checks": ["Each is a shorted, periodic stack at 0 K, relaxed in r²SCAN+rVV10 in VASP from one domain, with interfaces that the learned potential PET-MAD proposed. The other methods are single points on that structure. The electrodes are strained onto the film, by amounts and in cells that can differ between members. An alloy is one ordered arrangement. A stack with an electrode of pure Fe, Co or Ni has collinear spin, and any other has no spin, even if it's magnetic. A barrier is the distance from the Fermi level to the film's band edge, extrapolated to its outermost cations along the straight line of the electrostatic potential at its middle's atoms, whose slope is the field. In a polar (001) fluorite that line is fitted with a tail from each face, which falls to 31% a plane, so its field is the one that the middle would have without the faces' distortions. A cubic electrode on a perovskite starts from one registry in both polarities, and otherwise each polarity has its own lowest interfaces. A change in their bonding can outweigh the imperfect screening, and reverse the sign. The barriers' changes on switching also miss our mark. Eight are a mean of 0.7 eV (130%) from measured ones, which is worse than guessing no change. SrRuO₃'s screening length on BaTiO₃ is 2.1 and 3.4 times two measured ones. An electrode twice as thick moved two stacks' changes by 0.05 eV (14 and 10%). Faces of nearly the same energy can have very different barriers, and the search can miss a lower one. Between HfO₂, Hf₀.₅Zr₀.₅O₂ and ZrO₂ on one electrode, beyond the usual shift between those films, 30% of the barriers differed by over 0.25 eV (14% of their mean), and the worst by 2.5 eV, which can reverse the change on switching. So such a difference may come from the face that was found, and not from the film or electrode."], "members": [{"member": "ending in (Zr,Ti)O₂", "note": "It has doubts on spin and carriers that may spill into the film in r²SCAN+rVV10.", "r²SCAN+rVV10": -3.91, "PBEsol": -3.36, "LDA": -3.34, "RPBE": -3.5}, {"member": "ending in PbO", "note": "Symmetry holds its faces, which may be at a saddle point. It has doubts on spin and a band edge that may pin a lower method."}]}]}